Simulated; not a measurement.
{"formula": "Mg6HfS8", "space_group": "Fm-3m", "property": "electric field gradients and quadrupole couplings", "method": {"name": "r²SCAN", "program": "dft", "known_error": "In our tests on 74 crystals, 83 quadrupole couplings of various elements lay typically 10% from the measured ones, and within 25% four times in five, though small ones can be far off."}, "notes": ["The gradients are for atoms at rest. Vzz is the tensor's principal value of largest size. A coupling is the size of eQVzz/h, for the isotope's tabulated quadrupole moment Q (Stone, IAEA, INDC(NDS)-0833, 2021). A site's number counts its element's sites in the structure's order.", "Spin–orbit coupling is left out, which can move the gradients at and beside Hf. In our tests it moved some heavy elements' by next to nothing, and Bi's in Bi₂Se₃ by over half.", "The remaining notes are on the crystal's structure and ground state.", "The gap in r²SCAN is typically 20 to 30% too narrow, by our tests."], "values": {"sites": {"Mg": {"Vzz_1e21_V_per_m2": 0.048, "asymmetry": 0.5, "Vzz_axis": "along ⟨110⟩", "isotope": "25Mg", "quadrupole_coupling_size_MHz": 0.232, "highest_NQR_line_MHz": 0.067}, "Hf": {"Vzz_1e21_V_per_m2": 0.0}, "S1": {"Vzz_1e21_V_per_m2": 0.0}, "S2": {"Vzz_1e21_V_per_m2": -2.18, "asymmetry": 0.0, "isotope": "33S", "quadrupole_coupling_size_MHz": 3.67, "highest_NQR_line_MHz": 1.83}}}, "structure": {"cell": {"a": 10.428}, "sites": [["Mg", "24d", 0, 0.25, 0.25], ["Hf", "4a", 0, 0, 0], ["S", "8c", 0.25, 0.25, 0.25], ["S", "24e", 0.2441, 0, 0]], "relaxed_in": "r²SCAN", "starting_structure": "a calculated one, made by putting other elements into a structure from the Materials Project or the Crystallography Open Database and relaxing it with the learned potential PET-OMat"}, "ground_state": {"method": "r²SCAN", "program": "dft", "energy_above_hull_meV_per_atom": 10, "magnetic_order": "none"}, "run_times": {"this_property": ["r²SCAN single point with electric field gradients (15 atoms, 5×5×5 k-mesh): 7 s on 4 vCPUs (AMD EPYC)."]}}